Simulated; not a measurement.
{"formula": "AsSBr", "space_group": "P2_1/c", "property": "refractive index and optical absorption", "method": {"name": "r²SCAN+rVV10 by independent particles, moved to HSE06's gap, without excitons, local fields, phonons or spin–orbit coupling", "program": "dft", "known_error": "In our tests on 54 crystals with direct gaps over 1.2 eV, it missed the refractive index measured below the gap by 3% on average, while Abbe numbers were about a quarter too high, and absorption near the edge was often only half the measured."}, "notes": ["Local fields would lower the index and the absorption most for light polarised perpendicular to its chains.", "The onsets share the error of HSE06's gap. In our tests on 150 semiconductors to which it gave 1 to 4 eV, HSE06 missed the measured gap by 0.3 eV on average, and was up to about 1 eV too narrow in ionic ones.", "Coordinates of k are in the reciprocal axes of the conventional cell.", "The remaining notes are on the crystal's structure and ground state.", "The gap in r²SCAN+rVV10 is typically 20 to 30% too narrow, by our tests."], "caution": "The crystal's structure or ground state is in some doubt; see the notes after the results.", "values": {"refractive_index_at_long_wavelengths": 2.51, "electronic_permittivity": 6.3, "refractive_index_at_589_nm": 2.69, "refractive_index_at_589_nm_by_polarisation": {"at 3° from a": 2.45, "along b": 2.79, "nearly perpendicular to the ab plane": 2.81}, "birefringence_at_long_wavelengths": 0.289, "birefringence_at_589_nm": 0.359, "abbe_number": 11, "onset_of_direct_absorption_at_1_per_μm_eV": 2.99, "onset_above_band_gap_eV": 0.22, "onset_of_direct_absorption_at_10_per_μm_eV": 3.59, "direct_absorption_at_589_nm_per_μm": 0, "efficiency_of_an_ideal_solar_cell_0.5_μm_thick_by_direct_absorption_percent": 4.4}, "structure": {"cell": {"a": 8.374, "b": 4.097, "c": 11.89, "beta": 130.19}, "sites": [["As", "4e", 0.2198, 0.3445, 0.3615], ["S", "4e", 0.0807, 0.539, 0.6808], ["Br", "4e", 0.3528, 0.4825, 0.079]], "relaxed_in": "r²SCAN+rVV10", "starting_structure": "a calculated one, made by putting other elements into a structure from the Materials Project or the Crystallography Open Database and relaxing it with the learned potential PET-OMat"}, "ground_state": {"method": "r²SCAN+rVV10", "program": "dft", "energy_above_hull_meV_per_atom": 0, "magnetic_order": "none"}, "notes_on_the_results": {"notes": ["Every transition is moved up by 0.63 eV, which makes the least direct gap 2.92 eV, as in HSE06. The band gap in HSE06 is 2.77 eV, and without phonons nothing is absorbed between the two.", "The transition across r²SCAN+rVV10's least direct gap, at the zone-boundary point k = (0.5, 0, 0), is forbidden or nearly so: its Kane energy 2|p|²/m is under 0.01 eV. The first transition at that point whose mean Kane energy is 1 eV or more lies 1.11 eV higher.", "Some polarisation reaches 1 per μm at 2.97 eV, and at 3.23 eV all of them do, a spread of 0.26 eV. The first polarisation lies at 27° from a and the last at 15° from c, 63° apart.", "Up to 10 eV, the mean ε₂, smoothed by 0.1 eV, has peaks of 10 at 5.0 eV, 9.4 at 5.9 eV and 5.2 at 8.7 eV.", "Sunlight (AM1.5G) offers 3.3 mA/cm² above the band gap of 2.77 eV, of which a film 500 nm thick on a mirror, with no reflection at its front, absorbs 2.0 by direct transitions. With only the radiative loss of a perfect absorber with that gap, a film's efficiency would be 4.4%.", "The remaining notes are on the crystal's structure and ground state.", "The crystal's relaxation moved far from the starting structure."]}, "run_times": {"this_property": ["HSE06 single point with band energies (12 atoms, 36 k-points, bands at 5 k-points): 23 s on 16 vCPUs (Intel Xeon).", "r²SCAN+rVV10 single point with independent-particle optics (12 atoms, 60 k-points, 30-point k-mesh for the optics, 113 bands, k·p interpolation between the k-points): 59 s on 4 vCPUs (Intel Xeon).", "r²SCAN+rVV10 single point with independent-particle optics (12 atoms, 60 k-points, 1 k-point for the optics, 22 empty bands): 35 s on 4 vCPUs (Intel Xeon).", "Together these used 12 vCPU-minutes."]}}